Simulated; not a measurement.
{"reaction": "ScF3 → ScF2 + F", "what": "Loss of F from scandium trifluoride as a radical, in the gas", "about": "Each species is calculated as one uncharged molecule in vacuum, in its lowest form found, whatever its form in a real solid, liquid or vapour. Molecules are chosen to fill series, and some have never been made.", "series": ["Loss of F from MF3 as a radical, in the gas", "Loss of X from ScX3 as a radical, in the gas", "Loss of F from ScFZ2 as a radical, in the gas", "Loss of F from ScFₙ as a radical, in the gas"], "method": {"program": "The DFT code, in Gaussian basis sets, with all electrons and scalar relativity (X2C).", "structures": "Shapes, conformers and spins were searched with the learned potential OrbMol-v2. The lowest few of each spin were then relaxed in PBE0-D3(BJ), which also gave the harmonic vibrations. That used x2c-TZVPPall on C and H, and the energies' basis on other atoms.", "energies": "Single points on those structures, each with a search for lower electronic states, in x2c-TZVPPall (quadruple zeta from K on) with added diffuse functions, and with no counterpoise correction. Open shells are unrestricted, and so is a singlet where that lowers it. Each species has the spin that is lowest in ωB97M-V, which is the main method. ωB97M(2) is a double hybrid. Its second-order term can fail badly for a partly filled d shell, above all in the first row.", "CCSD(T)": "On restricted Hartree–Fock orbitals, in x2c-TZVPPall, plus MP2's change on going to x2c-QZVPPall with added diffuse functions. Hf to Hg instead have cc-pwCVTZ-PP and cc-pwCVQZ-PP, with core potentials. The valence is correlated, with any shells just under it, and the rest is frozen. It isn't extrapolated to a complete basis.", "thermal_terms": "An ideal gas at 1 bar, of rigid rotors with PBE0-D3(BJ)'s unscaled harmonic vibrations. The entropy of modes under about 100 cm⁻¹ is damped by Grimme's formula. Only one conformer counts, so entropies and free energies of floppy molecules are rough. All the methods share these terms, and the spin–orbit shift.", "charges_and_bond_orders": "Intrinsic charges and spin populations come from the DFT code's own form of intrinsic atomic orbitals, and bond orders are Wiberg–Mayer indices in similar orbitals.", "spin_orbit_coupling": "Only degenerate radicals' first-order lowering is counted, from their PBE0 orbitals, or for a free atom from the DFT code's built-in PBE atom."}, "check_against_measurements": "This reaction counts as unchecked, as the check had too few cases like it. On 30 measured transition metals' bond enthalpies (nearly all to F, Cl or methyl, and none of them to Zr or Hf), ωB97M-V is off by a mean of 18 kJ/mol (4.8%), and passes the marks that were set beforehand.", "check_of_the_search": "Of 139 random reactions that were searched again, with 2.5 times the effort and other random starts, 0 of 263 species and 2 of 32 saddles came out over 4 kJ/mol lower. The largest fall in a barrier was 41 kJ/mol (13%). The reaction enthalpies moved by a mean of 0.1 kJ/mol (0.04%). That leaves out 1 whose repeat hadn't ended.", "products_less_reactants": {"enthalpy_at_298_K_kJ_per_mol": {"ωB97M-V": 656.5, "PBE0-D3(BJ)": 642.5, "r²SCAN-D4": 655.9, "ωB97M(2)": 651.8, "CCSD(T)": 666.4}, "agreement": "The 5 values agree on its sign. They span 24 kJ/mol, or 4% of ωB97M-V's.", "its_parts_kJ_per_mol": {"ωB97M-V electronic energy": 661.3, "spin–orbit shift": -1.7, "PBE0-D3(BJ) zero-point energy": -5.8, "heating to 298 K": 2.7}, "PBE0-D3(BJ)_entropy_at_298_K_J_per_mol_K": 137, "ωB97M-V_Gibbs_energy_at_1_bar_kJ_per_mol": {"298 K": 616, "500 K": 587, "700 K": 559}, "D3(BJ)_dispersion's_part_of_PBE0's_value_kJ_per_mol": 1.4}, "the_broken_bond_in_PBE0-D3(BJ)": {"ligand": "F", "distances_Å": {"Sc–F": 1.838}, "bond_order": 0.78, "relaxed_force_constant_N_per_m": 362, "ligand's_intrinsic_charge_e": -0.56, "ligand's_Bader_charge_e": -0.73, "electronic_energy_to_part_the_unrelaxed_fragments_kJ_per_mol": 648, "their_relaxation_afterwards_kJ_per_mol": {"the rest": -1, "the ligand": 0}}, "ceilings_on_the_rate": {"method": "A rough ceiling, as no path was searched: the equilibrium constant, times the rate at which the two products would rejoin if every collision of hard spheres 5 Å across did so, and at most kT/h. A barrier to rejoining, a change of spin or the need to line up makes the real rate lower, perhaps by powers of ten. It's the forward rate alone, in the high-pressure limit, so a small molecule at a reactor's pressure can be far slower, and a surface far faster. The rates aren't checked against measurements, and an error of 10 kJ/mol changes one 8-fold at 300 °C. The methods share their entropies, whose error can be tenfold too, and isn't in the spread.", "200 °C": {"log10_of_the_rate_per_s": {"ωB97M-V": -55.2, "PBE0-D3(BJ)": -53.7, "r²SCAN-D4": -55.2, "ωB97M(2)": -54.7, "CCSD(T)": -56.3}, "spread_across_methods_in_powers_of_ten": 2.6, "in_ωB97M-V": {"set_by": "the products' parting", "ΔH_kJ_per_mol": 657, "log10_of_the_prefactor_of_exp(−ΔH/RT)_per_s": 17.3}}, "300 °C": {"log10_of_the_rate_per_s": {"ωB97M-V": -42.6, "PBE0-D3(BJ)": -41.3, "r²SCAN-D4": -42.6, "ωB97M(2)": -42.2, "CCSD(T)": -43.5}, "spread_across_methods_in_powers_of_ten": 2.2, "in_ωB97M-V": {"set_by": "the products' parting", "ΔH_kJ_per_mol": 657, "log10_of_the_prefactor_of_exp(−ΔH/RT)_per_s": 17.2}}, "400 °C": {"log10_of_the_rate_per_s": {"ωB97M-V": -33.7, "PBE0-D3(BJ)": -32.6, "r²SCAN-D4": -33.7, "ωB97M(2)": -33.4, "CCSD(T)": -34.5}, "spread_across_methods_in_powers_of_ten": 1.9, "in_ωB97M-V": {"set_by": "the products' parting", "ΔH_kJ_per_mol": 657, "log10_of_the_prefactor_of_exp(−ΔH/RT)_per_s": 17.2}}}, "species": [{"species": "ScF3", "name": "scandium trifluoride", "formula": "F3Sc", "spin": "singlet", "starts_relaxed": {"by the learned potential": 16, "by DFT, until clearly higher": 3}, "in_PBE0-D3(BJ)": {"bonds_to_the_centre": [{"ligand": "F", "count": 3, "distances_Å": {"Sc–F": 1.838}, "bond_order": 0.78, "relaxed_force_constant_N_per_m": 362, "ligand's_intrinsic_charge_e": -0.56}], "angles_degrees": {"F–Sc–F": [120]}, "centre's_charge_e": {"intrinsic": 1.68, "Bader": 2.2}, "dipole_moment_D": 0.0, "highest_filled_level_eV": -11.2, "orbital_gap_eV": 8.62, "zero_point_energy_kJ_per_mol": 14.9, "entropy_at_298_K_J_per_mol_K": 298, "strongest_harmonic_infrared_bands_[cm⁻¹,km/mol]": [[168, 29], [723, 611]], "atoms_Å": "Sc 0.000 0.000 0.000; F 0.886 -1.075 -1.199; F 0.022 1.825 -0.213; F -0.907 -0.750 1.411"}}, {"species": "ScF2", "name": "scandium difluoride", "formula": "F2Sc", "spin": "doublet", "⟨S²⟩_in_ωB97M-V": 0.75, "starts_relaxed": {"by the learned potential": 8, "by DFT, until clearly higher": 3}, "in_PBE0-D3(BJ)": {"bonds_to_the_centre": [{"ligand": "F", "count": 2, "distances_Å": {"Sc–F": 1.822}, "bond_order": 0.84, "relaxed_force_constant_N_per_m": 365, "ligand's_intrinsic_charge_e": -0.54}], "angles_degrees": {"F–Sc–F": [120]}, "centre's_charge_e": {"intrinsic": 1.07, "Bader": 1.49}, "centre's_intrinsic_spin_population": 1.01, "dipole_moment_D": 2.93, "highest_filled_level_eV": -5.12, "orbital_gap_eV": 2.8, "zero_point_energy_kJ_per_mol": 9.1, "entropy_at_298_K_J_per_mol_K": 277, "strongest_harmonic_infrared_bands_[cm⁻¹,km/mol]": [[149, 10], [666, 180], [715, 205]], "atoms_Å": "Sc 0.000 0.000 0.000; F -1.707 -0.422 0.477; F 0.923 -1.112 -1.109"}}, {"species": "F", "name": "fluorine atom", "formula": "F", "smiles": "[F]", "spin": "doublet", "⟨S²⟩_in_ωB97M-V": 0.752}], "run_times": ["search over shapes, conformers and spins, with the learned potential OrbMol-v2, 2 runs (3 to 4 atoms): 12 to 17 s each on 4 vCPUs (AMD EPYC).", "PBE0-D3(BJ) relaxations and vibrations, in the DFT code, 3 runs (1 to 4 atoms): 4 to 111 s each on 4 vCPUs (AMD EPYC).", "single points in four functionals, with PBE0's charges and bond orders, in the DFT code, 3 runs (1 to 4 atoms): 3 to 84 s each on 4 vCPUs (AMD EPYC).", "CCSD(T) in a triple-zeta basis, and MP2 in a quadruple-zeta one, in the DFT code (4 atoms): 18 s on 8 vCPUs (AMD EPYC).", "CCSD(T) in a triple-zeta basis, and MP2 in a quadruple-zeta one, in the DFT code, 2 runs (1 to 3 atoms): 4 to 26 s each on 4 vCPUs (AMD EPYC).", "PBE0-D3(BJ) single points of the two unrelaxed fragments, in the DFT code (3 atoms): 5 s on 4 vCPUs (AMD EPYC)."]}